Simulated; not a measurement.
{"formula": "K4SeS", "space_group": "R-3m", "property": "effective masses", "method": {"name": "r²SCAN+rVV10 without spin–orbit coupling or phonons, as the bare bands' conductivity masses, averaged over each edge's carriers at 300 K", "program": "The DFT code and BoltzTraP2 26.3.1", "known_error": "We have no test on bands as narrow as its holes', whose masses depend strongly on the functional, and whose real carriers often hop as small polarons, while in our tests the electrons' masses of 12 semiconductors were 8% off HSE06's."}, "notes": ["A carrier's mass is the harmonic mean over directions.", "The distance to the next band is the least at one k-point, among the states within 0.1 eV of the edge.", "Values are capped at 50 mₑ. A heavier mass is only rough, and the interpolation's noise can make it far too light.", "Coordinates of k are in the reciprocal axes of the conventional cell.", "The remaining notes are on the crystal's structure and ground state.", "The gap in r²SCAN+rVV10 is typically 20 to 30% too narrow, by our tests."], "values": {"electron_mass_mₑ": 0.36, "electron_density_of_states_mass_mₑ": 0.35, "effective_density_of_conduction_states_at_300_K_per_cm3": 5.3e+18, "conduction_bottom_at": "Γ", "distance_to_the_next_conduction_band_eV": 2.01, "hole_mass_mₑ": 13, "hole_masses_by_direction_mₑ": {"in the ab plane": 9.2, "along c": "over 50"}, "hole_density_of_states_mass_mₑ": 21, "effective_density_of_valence_states_at_300_K_per_cm3": 2.4e+21, "valence_top_at": "zone-boundary point k = (0, 0.5, 1)", "distance_to_the_next_valence_band_eV": 0.0}, "structure": {"cell": {"a": 5.299, "c": 25.955}, "sites": [["K", "6c", 0, 0, 0.1275], ["K", "6c", 0, 0, 0.3775], ["Se", "3a", 0, 0, 0], ["S", "3b", 0, 0, 0.5]], "relaxed_in": "r²SCAN+rVV10", "starting_structure": "a calculated one from the Alexandria database"}, "ground_state": {"method": "r²SCAN+rVV10", "program": "dft", "energy_above_hull_meV_per_atom": 2, "magnetic_order": "none"}, "notes_on_the_results": {"notes": ["Holes, whose edge lies at the zone-boundary point k = (0, 0.5, 1): 9.21 mₑ in the ab plane and 55 along c, with a harmonic mean of 12.8. Their density-of-states mass, with all bands and valleys, is 20.9 mₑ. At the edge's own wavevector, the next band lies 0.06 eV lower. Among the states within 0.1 eV of the edge, that vertical distance falls to zero."]}, "run_times": {"this_property": ["r²SCAN+rVV10 single point with band energies, 2 runs (6 atoms, 49 k-points): 8 s (bands at 35 k-points) and 10 s (bands at 34 k-points) on 4 vCPUs (Intel Xeon).", "r²SCAN+rVV10 single point with band energies, 4 runs (6 atoms, 49 k-points): from 6 s (bands at 135 k-points) to 24 s (bands at 320 k-points) on 16 vCPUs (Intel Xeon), summing to 49 s.", "BoltzTraP2, band interpolation and Boltzmann transport (6 atoms, 6 bands, 372 irreducible k-points): 19 s on 4 vCPUs (AMD EPYC).", "Together these used 16 vCPU-minutes."]}}